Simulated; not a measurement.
{"formula": "Ag2TeS", "space_group": "Cmc2_1", "property": "Seebeck coefficient against doping and temperature", "of": {"carriers": "electrons"}, "method": {"name": "Boltzmann equation at a constant relaxation time, on r²SCAN's bands with spin–orbit coupling and without rVV10", "program": "The DFT code and BoltzTraP2 26.3.1", "known_error": "In our tests on six undoped semimetals at 300 K, it had the wrong sign in four, and missed the measured coefficients by 9 to 177 μV/K. In later tests with the DFT code on ScAs and WSi₂, whose bands overlap by over 1 eV, it had the right signs, and missed their small coefficients by up to 7 μV/K. Our only test on a doped crystal whose bands overlap by over 0.1 eV in r²SCAN was Cu₃SbSe₄, which is really a semiconductor, and there it missed measured coefficients by up to 340 μV/K. Our checks add no k-points between the lines that a note describes, so a value can occasionally be off by several times what they show, above all where many bands cross near an edge, as in a supercell."}, "notes": ["Each mass is that of one parabolic band with as many electrons and the same conductivity or Seebeck coefficient. Those are of the electrons alone, and count the undoped crystal's own among them.", "The values without an axis are for grains of all orientations side by side.", "While one sign of carrier conducts, the coefficient depends on how the relaxation time changes with energy, and not on its length. The second set of values has scattering in proportion to the density of states, which in doped crystals missed measurements by more, nearly always falling short, and sometimes had the wrong sign. Among undoped semimetals it had the measured sign in CoSi, NbP, NbAs, TaAs and ScAs, but on r²SCAN's bands not in Fe₂VAl.", "Doping only moves the Fermi level in the static crystal's bands, which is crude at 10²¹ per cm³. Phonon drag and polarons are left out, and whether the crystal can be so doped or so heated isn't calculated.", "The remaining notes are on the crystal's structure and ground state.", "r²SCAN+rVV10 puts Cu's and Ag's filled d levels too high, so such a compound's gap is typically 0.6 to 1.1 eV too narrow, and can close."], "caution": "Some of these results are doubtful; see the notes after them.", "structure": {"cell": {"a": 4.52, "b": 10.403, "c": 8.247}, "sites": [["Ag", "4a", 0, 0.1122, 0], ["Ag", "4a", 0, 0.2784, 0.3127], ["Te", "4a", 0, 0.4803, 0.0885], ["S", "4a", 0, 0.3271, 0.8487]], "relaxed_in": "r²SCAN+rVV10", "starting_structure": "a calculated one from the Alexandria database"}, "values": {"net_doping_per_cm3": [1e+18, 1e+19, 1e+20, 1e+21], "seebeck_coefficient_microvolt_per_K": {"300 K": [-17, -17, -17, -16], "600 K": [-30, -30, -31, -32], "900 K": [-37, -37, -40, -45]}, "seebeck_coefficient_with_scattering_by_density_of_states_microvolt_per_K": {"300 K": [-5, -5, -4, -12], "600 K": [-9, -9, -10, -21], "900 K": [-12, -12, -14, -26]}, "seebeck_coefficient_by_axis_microvolt_per_K": {"a": {"300 K": [-2, -2, -3, -7], "600 K": [-2, -2, -5, -15], "900 K": [2, 1, -2, -20]}, "b": {"300 K": [-18, -18, -18, -18], "600 K": [-32, -32, -33, -35], "900 K": [-41, -42, -44, -49]}, "c": {"300 K": [-36, -36, -34, -21], "600 K": [-67, -66, -64, -42], "900 K": [-87, -87, -85, -60]}}, "conductivity_over_relaxation_time_1e18_per_ohm_m_s": {"300 K": [44, 45, 47, 72], "600 K": [45, 46, 48, 73], "900 K": [47, 48, 50, 73]}, "conductivity_over_relaxation_time_by_axis_1e18_per_ohm_m_s": {"a": {"300 K": [50, 50, 50, 60], "600 K": [51, 51, 51, 60], "900 K": [53, 53, 53, 60]}, "b": {"300 K": [49, 50, 52, 81], "600 K": [50, 51, 53, 82], "900 K": [52, 53, 55, 83]}, "c": {"300 K": [34, 35, 38, 76], "600 K": [35, 35, 39, 76], "900 K": [37, 37, 40, 76]}}, "undoped_seebeck_coefficient_microvolt_per_K": {"300 K": -17, "600 K": -30, "900 K": -37}, "undoped_seebeck_coefficient_with_scattering_by_density_of_states_microvolt_per_K": {"300 K": -5, "600 K": -9, "900 K": -12}, "undoped_seebeck_coefficient_by_axis_microvolt_per_K": {"a": {"300 K": -2, "600 K": -2, "900 K": 2}, "b": {"300 K": -18, "600 K": -32, "900 K": -41}, "c": {"300 K": -36, "600 K": -67, "900 K": -87}}, "undoped_conductivity_over_relaxation_time_1e18_per_ohm_m_s": {"300 K": 44, "600 K": 45, "900 K": 47}, "undoped_conductivity_over_relaxation_time_by_axis_1e18_per_ohm_m_s": {"a": {"300 K": 50, "600 K": 51, "900 K": 53}, "b": {"300 K": 49, "600 K": 50, "900 K": 52}, "c": {"300 K": 34, "600 K": 35, "900 K": 37}}, "undoped_carriers_of_each_sign_per_cm3": {"300 K": 3e+20, "600 K": 3.3e+20, "900 K": 3.7e+20}, "fermi_level_above_the_conduction_band_bottom_eV": {"300 K": [0.22, 0.23, 0.25, 0.43], "600 K": [0.22, 0.22, 0.24, 0.42], "900 K": [0.21, 0.21, 0.23, 0.42]}, "conductivity_mass_in_electron_masses": {"300 K": [0.34, 0.35, 0.35, 0.45], "600 K": [0.36, 0.37, 0.37, 0.46], "900 K": [0.39, 0.39, 0.4, 0.48]}, "seebeck_mass_in_electron_masses": {"300 K": [0.77, 0.77, 0.79, 0.83], "600 K": [0.79, 0.79, 0.8, 0.82], "900 K": [0.8, 0.8, 0.81, 0.81]}, "highest_power_factor_over_relaxation_time_1e10_W_per_m_K2_s": {"300 K": 1.9, "600 K": 7.3, "900 K": 15}, "doping_at_that_power_factor_per_cm3": {"300 K": 6e+20, "600 K": 1e+21, "900 K": 1e+21}, "seebeck_coefficient_at_that_power_factor_microvolt_per_K": {"300 K": -18, "600 K": -32, "900 K": -45}, "overlap_of_these_bands_eV": 0.56}, "ground_state": {"method": "r²SCAN+rVV10", "program": "dft", "energy_above_hull_meV_per_atom": 70, "magnetic_order": "none"}, "notes_on_the_results": {"notes": ["The undoped crystal's own electrons and holes change the coefficient by 10 μV/K or more up to 10²⁰ per cm³ at 300 K, up to 10²¹ at 600 K and up to 10²¹ at 900 K, and the second set's often at heavier doping and lower temperature too. Those values hang on the overlap, and on giving electrons and holes the same relaxation time. r²SCAN can close a real gap. HSE06 gives these bands no gap.", "The bands have an overlap of 0.56 eV, against an overlap of 0.60 eV without spin–orbit coupling. A narrow gap or an overlap can change much with the method, and these results with it.", "Within 0.3 eV of their bottom, the conduction bands have minima at a point near k = (0, 0, 0.44) (2 valleys) and at a point near k = (0, 0.52, 0) (2 valleys, 0.02 eV higher). Here k is in the reciprocal axes of the conventional cell. Valleys with a barrier of under 15 meV between them count as one. Where two bands cross, the interpolation can make the crossing look like a valley.", "The sums count the calculated bands' states within 1.2 eV of the band edges, with BoltzTraP2's limit on the Fermi function's argument (fd._FD_XMAX) set to 60. For the second set, our script finds the mean squared velocity at each energy in bins of 0.005 meV, on up to eight randomly shifted k-meshes.", "BoltzTraP2 interpolated the bands from 2,802 k-points that symmetry leaves distinct, and misses further points near the edges by about 2 meV. The crystal's lattice planes lie up to 8.2 Å apart, so each k-point near a band edge was put on a line of 16 across the zone, at right angles to those planes. As a check, the sums were repeated with lines of half as many, and with a Fourier series that is smoother from one line to the next, and on a coarser mesh of the interpolated bands, each time with other random shifts. That changes the given tables of Seebeck coefficients and conductivities by 1% or less, with a coefficient's size taken as at least 86 μV/K and at most 500.", "If the real crystal has a gap, even HSE06 may leave it too narrow or closed, since the structure was relaxed without one, which can move the bonds that set it.", "The undoped values hang on the overlap, and the coefficient above all on the assumption that electrons and holes have the same relaxation time.", "The highest power factor is sought among the dopings of 10¹⁷ to 10²¹ per cm³ that give the coefficient the carriers' own sign, and leave the Fermi level within 0.5 eV of the overlap. At 600 and 900 K it is still rising at one of those limits. At 300, 600 and 900 K its coefficient is under 100 μV/K in size, so the carriers' own conduction of heat would leave a poor thermoelectric."]}, "run_times": {"this_property": ["r²SCAN single point, 2 runs (8 atoms): 13 s (75 k-points) and 45 s (480 k-points) on 4 vCPUs (Intel Xeon).", "r²SCAN single point with band energies, 2 runs (8 atoms, 240 k-points): 42 s (bands at 193 k-points) and 47 s (bands at 673 k-points) on 16 vCPUs (Intel Xeon).", "r²SCAN single point with band energies, 2 runs (8 atoms, 240 k-points): 27 s (bands at 7 k-points) and 33 s (bands at 18 k-points) on 4 vCPUs (Intel Xeon).", "r²SCAN+SOC single point with band energies, 4 runs (8 atoms, 288 k-points): from 57 s (bands at 52 k-points) to 2.7 min (bands at 256 k-points) on 16 vCPUs (Intel Xeon), summing to 7.5 min.", "r²SCAN+SOC single point with band energies, 9 runs (8 atoms, 288 k-points): from 88 s to 5.5 min (both of those: bands at 233 k-points) on 16 vCPUs (Intel Xeon), summing to 21 min.", "BoltzTraP2, band interpolation and Boltzmann transport, 2 runs (8 atoms, 14 bands, 2,802 irreducible k-points): 2.5 to 2.8 min each on 16 vCPUs (AMD EPYC).", "BoltzTraP2, band interpolation and Boltzmann transport, 2 runs (8 atoms, 14 bands): 69 s (2,802 irreducible k-points) and 2.1 min (2,299 irreducible k-points) on 4 vCPUs.", "BoltzTraP2, band interpolation and search for valleys (8 atoms, 14 bands, 706 irreducible k-points): 20 s on 4 vCPUs (Intel Xeon).", "Together these used 9.7 vCPU-hours."]}}